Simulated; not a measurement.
{"material": "amorphous BTaO₄ on GaN", "family": "amorphous insulators on GaN and silicon carbide", "design": {"channel": "GaN", "host": "Ta", "guest": "B", "share": 0.5, "nitrogen": 0}, "what": "band alignment of amorphous BTaO₄ on GaN(0001)", "method": "The line-up is the mean of 10 stacks in r²SCAN, and the insulator's edges are the median of 6 vibrating cells in dielectric-dependent PBE0. All were quenched with the learned potential PET-MAD. The channel's edges are HSE06's, with spin–orbit coupling. The code is our DFT code, but for the channel's lattice and spin–orbit shift and the permittivity, which are VASP's. The interfaces are abrupt, with no interlayer. A stack has a gap if r²SCAN gives it over 0.3 eV at its one k-point. The others are averaged in, and the barriers are unsound if they are the majority. The optical permittivity is from r²SCAN in VASP.", "check_against_measurements": {"summary": "Barriers for holes were compared with 18 photoemission values from three groups, mostly of simple oxides on GaN. A change of insulator within one group's values was 0.63 eV off, against 1.03 eV for predicting no change, but among the metal oxides alone it was hardly better than predicting no change. Barriers for electrons failed the same check (1.6 eV off, no better than no change), and oxynitrides, the interface's own dipole and the other properties are unchecked.", "properties": {"barrier for holes": {"bar": "missed, with an error in a change of 0.63 eV, where 0.5 was allowed and predicting no change gives 1.03", "least_change_taken_as_resolved": "0.65 eV"}}, "failed": {"barrier for electrons": "an error in a change of 1.63 eV, against a bar of 0.50 and 1.60 for predicting no change"}}, "known_limit": "Against 12 measured cases on GaN and SiC, ten of this method's conduction edges were within about 0.8 eV, as often high as low. MgO's was about 3 eV too low, and that of an oxide of Al and Ti 1.5 eV too high. So a change in the barrier for electrons between insulators was no better than predicting none.", "caveats": ["By our own rule, a cell is partly crystallised if its cations' strongest Bragg peak is over half a perfect crystal's. Glassy ones have 0.15 to 0.4 of it, and some lie between.", "The hybrid's gaps of these glasses can miss those of real films by about 2 eV either way. Silica's is 9.9 eV against a measured 8.9 (Afanas'ev and Stesmans, 2000), and MgO's barriers on GaN are 2.3 eV for holes and 0.1 for electrons, against a measured 1.2 and 2.8 (Supardan and colleagues, 2019)."], "against_photoemission": "This very pair wasn't compared. In the check's Ta₂O₅ on GaN, the insulator's conduction edge over the channel's valence edge is 0.78 eV above one group's measured value, and the barrier for holes is 0.44 eV above one group's measured value. This design may miss by another amount.", "percent_of_stacks_with_a_gap": 100.0, "channel_gap_ev": 3.154, "values": {"electron_barrier_ev": 1.706, "hole_barrier_ev": 1.663, "insulator_gap_ev": 6.522, "density_g_cm3": 4.902, "optical_permittivity": 3.141}, "standard_errors_of_sampling": {"electron_barrier_ev": 0.147, "hole_barrier_ev": 0.117, "insulator_gap_ev": 0.109, "density_g_cm3": 0.069, "optical_permittivity": 0.039}, "partly_crystallised_but_counted_with_the_rest": {"stacks": "0 of 10", "cells_of_the_glass": "0 of 6"}, "definitions": "The barrier for holes is the channel's valence edge less the insulator's, and that for electrons is the insulator's conduction edge less the channel's. By our own rule, the glass's valence edge passes over one filled level for every 20 anions, which in oxides usually puts it 0.2 to 0.7 eV under the highest, and with nitrogen can put it further. Its conduction edge passes over up to as many empty levels that are spread over fewer than ten atoms.", "run_times": ["r²SCAN and HSE06 on the channel's crystal in our DFT code (4 atoms): 11 s on 16 vCPUs (Intel Xeon).", "melt, quench and vibrations of the glass with PET-MAD, 6 runs (108 atoms): 2,777 to 2,928 s each on 4 vCPUs (AMD EPYC).", "r²SCAN relaxation of the glass in our DFT code, 6 runs (108 atoms): 196 to 463 s each on 16 vCPUs (AMD EPYC).", "levels of the glass in our DFT code, once with HSE06 and twice with dielectric-dependent PBE0, 6 runs (108 atoms): 207 to 938 s each on 16 vCPUs (AMD EPYC).", "melt and quench of the insulator on the channel with PET-MAD, 10 runs (291 atoms): 809 to 2,109 s each on 16 vCPUs (AMD EPYC, Intel Xeon).", "r²SCAN relaxation of the stack in our DFT code, 10 runs (381 atoms): 459 to 954 s each on 16 vCPUs (AMD EPYC, Intel Xeon)."]}